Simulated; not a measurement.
{"material": "amorphous SiO₂/largely crystalline HfO₂ with an oxide layer of 75% Y and 25% Mo", "family": "dipole layers between amorphous silica and largely crystalline hafnia", "design": {"dopant": "Y", "codopant": "Mo", "share": 25}, "added_cations_1e14_per_cm2": {"Mo": 1.81, "Y": 5.44}, "method": "Learned potentials made this structure. NEP89 quenched the two films, and PET-MAD relaxed them, and then, with every mass set to 25 u, melted the middle of the stack at 5000 K, held it at 3200 K for 4.5 ps, cooled it to 1400 K in 9 ps and then to 100 K, and relaxed it. r²SCAN at 500 eV (PAW, Γ point, dipole correction) then relaxed it for up to 12 steps, towards 0.12 eV/Å. Atoms tagged 0 stayed where the potentials put them, and those tagged 2 moved as one body. The undoped stacks' and crystalline oxides' values were calculated beforehand in the DFT code, with the same PAW files. A threshold shift is the vacuum step of a blank, which is the same stack with a layer of HfO₂, less this stack's.", "check_against_measurements": "This method missed its check: for six elements, differences between mean shifts were 0.32 V off, where 0.25 was allowed and predicting no change gives 0.44. That supports a large change's direction, and not its size. The other quantities are unchecked. No measured shift was compared for Mo. Measured with Y alone, in other stacks: −0.14 V for 0.1 nm of its oxide, and −0.22 V for 0.7 nm (Zheng et al., IEEE Transactions on Electron Devices, 2022).", "limits": "There is no silicon channel, gate metal or fixed charge, and the layer was put at the interface by hand. The potentials have no explicit long-range electrostatics. PET-MAD's energies favour large dipoles more than r²SCAN's do, so it probably exaggerates differences between layers. The slab's free faces can set its gap. The melt's height is fixed by an assumed volume for each oxide, which the added thickness mostly repeats.", "note": "This is one small glass. Its step scatters from glass to glass by 0.6 to 1.2 V, depending on the layer, so only the mean of many is a prediction. A state's shares are as the DFT code divides it among the atoms, and another division would give other shares.", "zero_of_the_shifts": "The blank only adds HfO₂ to HfO₂, which should shift nothing, yet its vacuum step lies 0.26 ± 0.05 V from that of the stack with no layer, for an unknown cause. So the zero of these shifts is unsure by about that much, and those from the blank were mostly more negative than the measured ones.", "threshold_shift_of_all_cells_V": {"mean": -0.419, "standard_error": 0.08, "cells": 128, "mean_from_the_stack_with_no_layer": -0.154}, "r2SCAN": {"vacuum_step_hafnia_less_silica_eV": -0.301, "slab_gap_eV": 1.637, "highest_filled_state_shares": {"O": 0.95, "Si": 0.0, "Hf": 0.05, "Y": 0.0, "Mo": 0.0}, "lowest_empty_state_shares": {"O": 0.37, "Si": 0.02, "Hf": 0.01, "Y": 0.01, "Mo": 0.6}, "threshold_shift_V": -1.224, "largest_force_left_eV_per_angstrom": 0.146, "dopants": {"Mo": {"effective_coordination_number": 4.09, "oxygen_bond_angstrom": 1.789, "share_of_its_oxygens_on_Si": 0.22, "share_of_its_oxygens_on_Hf": 0.33}, "Y": {"effective_coordination_number": 5.15, "oxygen_bond_angstrom": 2.256, "share_of_its_oxygens_on_Si": 0.19, "share_of_its_oxygens_on_Hf": 0.74}}, "Si_O_Si_bridges": 44, "oxygens_on_one_Si": 8, "O_O_bonds": 0}, "structure_from_the_learned_potentials": {"cell_angstrom": [10.5, 10.5, 30.0], "elements": "O Si Si O O O Si O O O O Si O Si Si O Si Si O O O Si Si O O O O O O O O O Si O O O Si Si O O O Si O O O O Si O Si O Si O O O O Si O O Si Si O O Si Si O O Si O Si O O O Hf O O Hf O O Hf O O O Hf Hf Hf O O Hf O O Hf O O Hf O O O Hf O O O O O O Hf Hf O O O O O O O O O O O Hf Hf O O O O O O Hf Hf O O Hf O O Hf Hf Hf O O O O Hf O Hf Hf Hf O Y Y O O O Y O O O O O O O O Mo Y O O O Y Y Mo", "tags": "11011110011110101111101110110111100101000000001100000110011111001001000012212211222112212211122211111112211121121222122111212212221122222111122111111111111111111111111", "positions_angstrom": [[1.821, 2.783, 9.836], [1.89, 8.118, 9.607], [0.545, 3.571, 9.059], [0.466, 0.131, 12.952], [10.27, 4.306, 10.254], [10.123, 2.598, 13.057], [4.077, 2.129, 13.547], [4.433, 6.752, 5.472], [5.133, 9.379, 5.968], [8.152, 9.584, 10.586], [4.858, 5.524, 9.698], [9.544, 5.52, 11.011], [8.45, 0.508, 12.836], [8.955, 9.348, 7.108], [5.236, 9.746, 13.612], [5.259, 4.156, 5.528], [0.253, 7.851, 12.222], [8.09, 9.553, 12.19], [0.105, 6.265, 11.957], [4.547, 2.144, 9.742], [8.378, 5.117, 12.044], [8.358, 6.497, 8.362], [3.83, 9.902, 11.088], [7.084, 2.988, 12.89], [3.57, 2.712, 12.09], [4.256, 7.725, 7.909], [8.929, 6.524, 9.875], [0.762, 8.398, 10.754], [6.817, 6.023, 8.286], [5.25, 0.932, 13.661], [9.178, 8.406, 12.687], [6.716, 9.158, 13.003], [5.703, 0.978, 9.52], [9.848, 2.943, 8.085], [9.446, 10.3, 8.323], [4.02, 9.383, 12.605], [4.066, 5.213, 5.906], [3.128, 2.147, 10.591], [5.896, 3.523, 7.938], [5.955, 1.586, 6.013], [10.474, 4.151, 5.795], [6.244, 3.152, 6.392], [1.408, 8.662, 8.146], [2.59, 8.597, 5.905], [10.284, 9.016, 6.183], [8.441, 7.936, 7.682], [7.038, 4.224, 11.904], [9.761, 1.161, 10.678], [6.064, 0.06, 6.626], [7.864, 3.404, 6.206], [1.165, 8.214, 6.612], [2.559, 4.74, 5.458], [1.379, 4.453, 7.962], [7.323, 1.264, 9.512], [2.763, 0.604, 10.918], [1.242, 4.994, 6.41], [0.971, 6.608, 6.441], [2.414, 6.576, 9.411], [9.921, 1.188, 12.342], [8.707, 0.372, 9.7], [5.333, 10.401, 10.69], [6.878, 4.057, 10.279], [9.262, 3.897, 6.87], [3.867, 6.323, 8.699], [3.274, 8.768, 10.132], [5.434, 0.229, 8.126], [4.122, 8.143, 6.311], [1.146, 8.098, 13.508], [6.134, 4.733, 9.0], [9.126, 5.378, 7.512], [7.634, 10.082, 6.469], [3.843, 5.244, 7.505], [2.211, 10.36, 20.375], [5.541, 7.67, 22.725], [5.54, 10.394, 22.531], [3.118, 4.679, 17.582], [9.041, 7.67, 22.723], [7.293, 5.184, 24.486], [0.205, 9.115, 17.952], [7.233, 6.889, 20.779], [9.043, 10.393, 22.532], [0.29, 2.743, 24.536], [9.041, 3.891, 24.113], [8.92, 6.24, 19.769], [6.824, 3.174, 18.498], [3.79, 5.185, 24.486], [9.039, 2.42, 22.723], [6.303, 9.913, 17.336], [3.79, 7.993, 24.538], [7.29, 2.742, 24.542], [9.152, 1.06, 20.053], [1.432, 8.55, 19.66], [4.938, 4.378, 18.394], [9.042, 9.14, 24.115], [0.291, 7.992, 24.538], [0.292, 10.435, 24.489], [0.678, 0.907, 15.705], [1.977, 6.545, 19.911], [5.853, 2.8, 20.198], [7.48, 5.239, 18.621], [4.352, 5.673, 16.143], [6.127, 1.232, 18.268], [6.736, 3.708, 16.48], [0.29, 5.185, 24.486], [2.041, 3.89, 24.113], [6.28, 5.873, 17.097], [3.83, 6.527, 20.849], [9.309, 10.323, 18.565], [7.291, 10.433, 24.489], [3.668, 1.413, 20.808], [0.466, 1.038, 20.886], [9.042, 5.144, 22.529], [0.744, 5.086, 15.679], [2.042, 10.393, 22.532], [5.541, 5.144, 22.53], [5.541, 2.419, 22.726], [6.788, 7.927, 16.891], [5.541, 3.891, 24.113], [7.29, 6.555, 23.013], [4.091, 9.412, 20.371], [2.394, 3.075, 16.74], [0.202, 6.277, 20.794], [2.041, 2.419, 22.724], [5.04, 7.07, 18.398], [3.791, 2.743, 24.539], [3.79, 1.304, 23.014], [5.449, 7.827, 20.168], [7.291, 7.992, 24.54], [2.04, 5.144, 22.53], [2.041, 9.14, 24.114], [4.34, 9.943, 17.27], [7.375, 0.908, 20.961], [0.29, 6.554, 23.012], [5.542, 9.141, 24.115], [0.289, 1.304, 23.013], [2.04, 7.671, 22.722], [3.791, 10.434, 24.49], [9.364, 3.215, 15.887], [2.292, 6.581, 17.885], [0.623, 9.626, 14.745], [9.539, 7.61, 18.603], [7.29, 1.305, 23.015], [3.79, 6.555, 23.012], [5.542, 0.639, 20.231], [3.628, 6.24, 13.674], [7.418, 2.206, 14.882], [0.939, 2.808, 14.786], [10.097, 4.949, 18.273], [4.721, 3.456, 14.315], [2.487, 4.558, 19.506], [2.656, 0.862, 16.756], [5.757, 5.155, 12.435], [1.857, 9.119, 16.312], [1.6, 0.289, 18.522], [8.645, 2.668, 19.1], [7.262, 0.123, 15.721], [8.529, 6.07, 16.078], [9.714, 8.863, 15.902], [6.373, 6.236, 14.817], [4.975, 5.328, 14.095], [4.276, 4.069, 20.684], [5.086, 8.912, 14.952], [6.429, 9.408, 19.366], [2.85, 1.617, 14.422], [7.78, 8.183, 15.055], [3.688, 7.936, 16.598], [9.743, 4.864, 16.553]]}, "structure_after_r2SCAN": {"cell_angstrom": [10.5, 10.5, 30.0], "elements": "O Si Si O O O Si O O O O Si O Si Si O Si Si O O O Si Si O O O O O O O O O Si O O O Si Si O O O Si O O O O Si O Si O Si O O O O Si O O Si Si O O Si Si O O Si O Si O O O Hf O O Hf O O Hf O O O Hf Hf Hf O O Hf O O Hf O O Hf O O O Hf O O O O O O Hf Hf O O O O O O O O O O O Hf Hf O O O O O O Hf Hf O O Hf O O Hf Hf Hf O O O O Hf O Hf Hf Hf O Y Y O O O Y O O O O O O O O Mo Y O O O Y Y Mo", "tags": "11011110011110101111101110110111100101000000001100000110011111001001000012212211222112212211122211111112211121121222122111212212221122222111122111111111111111111111111", "positions_angstrom": [[1.794, 2.741, 9.763], [1.92, 8.125, 9.597], [0.545, 3.571, 9.059], [0.581, 0.254, 12.592], [10.334, 4.38, 10.238], [10.303, 2.799, 12.708], [3.998, 2.27, 13.427], [4.433, 6.752, 5.472], [5.133, 9.379, 5.968], [8.184, 9.719, 10.561], [4.855, 5.517, 9.695], [9.579, 5.566, 11.006], [8.608, 0.683, 12.764], [8.955, 9.348, 7.108], [5.287, 9.973, 13.561], [5.259, 4.156, 5.528], [0.289, 7.939, 12.182], [8.163, 9.738, 12.159], [0.098, 6.35, 11.974], [4.547, 2.181, 9.667], [8.424, 5.132, 12.032], [8.358, 6.497, 8.362], [3.863, 9.924, 11.052], [7.052, 2.998, 12.768], [3.504, 2.766, 11.946], [4.256, 7.725, 7.909], [8.939, 6.553, 9.87], [0.764, 8.427, 10.695], [6.817, 6.023, 8.286], [5.228, 1.14, 13.573], [9.236, 8.577, 12.667], [6.758, 9.396, 12.933], [5.703, 1.025, 9.484], [9.848, 2.943, 8.085], [9.446, 10.3, 8.323], [4.066, 9.512, 12.598], [4.066, 5.213, 5.906], [3.115, 2.144, 10.486], [5.896, 3.523, 7.938], [5.955, 1.586, 6.013], [10.474, 4.151, 5.795], [6.244, 3.152, 6.392], [1.408, 8.662, 8.146], [2.59, 8.597, 5.905], [10.284, 9.016, 6.183], [8.441, 7.936, 7.682], [7.072, 4.272, 11.852], [9.754, 1.341, 10.482], [6.064, 0.06, 6.626], [7.864, 3.404, 6.206], [1.165, 8.214, 6.612], [2.559, 4.74, 5.458], [1.379, 4.453, 7.962], [7.311, 1.339, 9.418], [2.791, 0.593, 10.778], [1.242, 4.994, 6.41], [0.971, 6.608, 6.441], [2.414, 6.576, 9.398], [10.035, 1.361, 12.111], [8.696, 0.47, 9.618], [5.359, 10.451, 10.656], [6.938, 4.078, 10.234], [9.262, 3.897, 6.87], [3.867, 6.323, 8.699], [3.317, 8.724, 10.168], [5.434, 0.229, 8.126], [4.122, 8.143, 6.311], [1.193, 8.254, 13.442], [6.134, 4.733, 9.0], [9.126, 5.378, 7.512], [7.634, 10.082, 6.469], [3.843, 5.244, 7.505], [1.82, 10.599, 20.001], [5.141, 7.923, 22.297], [5.14, 10.646, 22.103], [2.76, 4.926, 17.182], [8.64, 7.922, 22.295], [6.892, 5.436, 24.058], [-0.146, 9.348, 17.635], [6.834, 7.123, 20.377], [8.643, 10.646, 22.104], [-0.11, 2.996, 24.108], [8.64, 4.144, 23.685], [8.554, 6.46, 19.434], [6.493, 3.36, 18.104], [3.39, 5.437, 24.058], [8.638, 2.672, 22.295], [6.012, 10.022, 16.988], [3.39, 8.245, 24.11], [6.89, 2.995, 24.114], [8.756, 1.243, 19.704], [1.087, 8.777, 19.339], [4.617, 4.693, 17.986], [8.642, 9.393, 23.687], [-0.109, 8.245, 24.11], [-0.109, 10.687, 24.061], [0.436, 1.168, 15.33], [1.595, 6.77, 19.535], [5.418, 3.008, 19.743], [7.179, 5.426, 18.252], [4.007, 5.925, 15.742], [5.776, 1.415, 17.828], [6.518, 3.854, 16.12], [-0.111, 5.437, 24.058], [1.641, 4.143, 23.685], [5.903, 6.125, 16.872], [3.45, 6.773, 20.428], [8.902, 10.486, 18.246], [6.89, 10.686, 24.061], [3.26, 1.665, 20.382], [0.08, 1.283, 20.482], [8.642, 5.396, 22.101], [0.897, 5.222, 15.577], [1.641, 10.646, 22.104], [5.141, 5.397, 22.102], [5.141, 2.672, 22.298], [6.745, 8.03, 16.759], [5.141, 4.143, 23.685], [6.89, 6.808, 22.585], [3.711, 9.66, 19.988], [2.266, 3.19, 16.476], [-0.168, 6.516, 20.428], [1.641, 2.671, 22.296], [4.677, 7.38, 18.001], [3.391, 2.996, 24.111], [3.39, 1.556, 22.586], [5.057, 8.091, 19.821], [6.891, 8.245, 24.112], [1.64, 5.397, 22.102], [1.641, 9.393, 23.686], [4.018, 10.08, 17.014], [6.951, 1.186, 20.546], [-0.11, 6.807, 22.584], [5.141, 9.393, 23.687], [-0.111, 1.557, 22.585], [1.64, 7.923, 22.294], [3.39, 10.687, 24.062], [9.312, 3.493, 15.519], [1.945, 6.864, 17.527], [0.401, 9.874, 14.458], [9.24, 7.804, 18.286], [6.89, 1.557, 22.587], [3.39, 6.808, 22.584], [5.141, 0.875, 19.794], [3.629, 6.48, 13.167], [7.405, 2.32, 14.78], [0.948, 3.048, 14.514], [9.803, 5.17, 17.976], [4.454, 3.7, 14.102], [2.132, 4.795, 19.09], [2.428, 1.021, 16.516], [5.826, 5.24, 12.339], [1.591, 9.406, 16.008], [1.176, 0.516, 18.162], [8.296, 2.828, 18.687], [7.158, 0.267, 15.52], [8.715, 6.335, 15.539], [9.523, 9.112, 15.668], [6.2, 6.435, 14.692], [4.83, 5.54, 13.86], [3.878, 4.27, 20.298], [5.151, 9.141, 14.918], [6.077, 9.636, 19.029], [2.783, 1.682, 14.259], [7.671, 8.275, 14.9], [3.306, 8.142, 16.254], [9.734, 5.098, 16.23]]}, "run_times": ["melt and quench of 2 cells with the learned potential PET-MAD, 64 runs (167 atoms): 3,238 to 5,527 s each on 4 vCPUs (AMD EPYC, Intel Xeon).", "r²SCAN relaxation, 128 runs (167 atoms): 131 to 953 s each on 16 vCPUs (AMD EPYC, Intel Xeon).", "HSE06 single point, 4 runs (167 atoms): 482 to 805 s each on 16 vCPUs (AMD EPYC, Intel Xeon)."]}